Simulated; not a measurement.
{"material": "amorphous Ta₂O₅ on monolayer WSe₂", "family": "amorphous insulators on monolayer channels", "design": {"channel": "WSe2", "host": "Ta", "guest": null, "share": 0.2, "nitrogen": 0}, "what": "one periodic stack of amorphous Ta₂O₅ and monolayer WSe₂, with two interfaces", "formula": "Ta34W12H8O89Se24", "method": "A stack is periodic, with one perfect trigonal prismatic sheet of 12 formula units between the two faces of a film of the insulator. The film was melted and quenched alone by the learned potential PET-MAD, with every mass set to 25 u, and four hydrogens on each face, which extra anions balance (two H₂O in an oxide). Restraints kept it within 21 Å, the anions apart, and each hydrogen on an anion near its face. That potential, with D3's dispersion, laid the sheet on the film and set the stack's height. Then r²SCAN+rVV10 relaxed its atoms for up to about eight steps at Γ, and r²SCAN at one other k-point lined up the sheet and the film's middle by the potentials at their atoms. The insulator's edges are medians over 6 cells of the glass alone, which PET-MAD quenched and r²SCAN relaxed. They are from PBE0 with 1/ε∞ of exact exchange, in one snapshot of PET-MAD's zero-point and 300 K vibrations. The sheet is cut from the 2H crystal, as r²SCAN+rVV10 relaxes that. Its edges are the free sheet's in HSE06, each moved as spin–orbit coupling moves r²SCAN's. The code is our DFT code, but for the crystal, the spin–orbit shifts and the glass's ε∞, which are VASP's.", "check_against_measurements": {"summary": "This method failed its check, against 20 barriers for holes by photoemission on MoS₂ and WS₂ of one or more layers. A change of insulator was 1.31 eV off (root mean square), where 0.5 was allowed and predicting no change gives 1.28. The values were 1.0 eV off, and the worst, one each of TiO₂ and ZnO, 2.5 eV. Three changes of channel on silica were 0.95 eV off, against 0.57. Six conduction edges by internal photoemission were from 0.4 eV too low to 1.4 eV too high. These figures are from before hydrogen was tethered to the anions in the melt. The channel's gap, which the barrier for electrons subtracts, is unchecked, as are the density, the permittivity and the bonds.", "properties": {}}, "caveats": ["The barriers rest on the dipoles of the film's faces, which the potential and the assumed amount of hydrogen set, and the standard errors leave that out. The potential feels no long-range field, and nothing keeps a film unpolarised. So a stack's barriers are for the film's middle, between faces whose own can differ by 2 eV. An insulator that is grown on a sheet may meet it quite differently, and its screening of the sheet's gap isn't included.", "A stack has a gap if r²SCAN gives it over 0.3 eV at its one k-point. The others are averaged in, and the mean is unsound if they are the majority.", "By our own rule, a cell is partly crystallised if its cations' strongest Bragg peak is over half a perfect crystal's. Glassy ones have 0.15 to 0.4 of it, and some lie between.", "The hybrid's gaps of these glasses can miss those of real films by about 2 eV either way. Silica's is 9.9 eV against a measured 8.9 (Afanas'ev and Stesmans, 2000).", "The quick quench leaves defects in some films, such as molecules of water, or silicon with under four anions."], "this_stack": {"electron_barrier_ev": 0.339, "hole_barrier_ev": 3.577, "r2scan_gap_at_one_k_point_ev": 1.746}, "mean_of_all_stacks": {"electron_barrier_ev": 0.277, "hole_barrier_ev": 3.639, "percent_with_a_gap": 100.0}, "partly_crystallised": false, "strongest_bragg_peak_of_the_cations": 0.258, "closest_pair_across_without_hydrogen": {"atoms": "Se–O", "angstrom": 2.82}, "hydrogens_on_no_anion": 0, "quench_ps": 13.8, "structure_from_learned_potential": {"lattice_angstrom": [[11.424, 0.0, 0.0], [-5.712, 9.894, 0.0], [0.0, 0.0, 27.491]], "sites_fractional": [["W", 0.1898, 0.6696, 0.0589], ["Se", 0.8574, 0.3369, 0.9981], ["Se", 0.8555, 0.3357, 0.1193], ["W", 0.3567, 0.0033, 0.0588], ["Se", 0.0222, 0.669, 0.999], ["Se", 0.0232, 0.6695, 0.1191], ["W", 0.1899, 0.1697, 0.0596], ["Se", 0.8556, 0.8363, 0.9986], ["Se", 0.8561, 0.8365, 0.1196], ["W", 0.3557, 0.5026, 0.0593], ["Se", 0.024, 0.17, 0.9995], ["Se", 0.0222, 0.1696, 0.1198], ["W", 0.5226, 0.8358, 0.0595], ["Se", 0.1898, 0.5032, 0.9985], ["Se", 0.1892, 0.5033, 0.1197], ["W", 0.5229, 0.3367, 0.0585], ["Se", 0.1894, 0.0033, 0.9988], ["Se", 0.1901, 0.0025, 0.1196], ["W", 0.6891, 0.6694, 0.0592], ["Se", 0.3552, 0.3361, 0.9986], ["Se", 0.3569, 0.336, 0.1198], ["W", 0.8556, 0.0029, 0.0592], ["Se", 0.5223, 0.6692, 0.999], ["Se", 0.5226, 0.6692, 0.1199], ["W", 0.6905, 0.1697, 0.0582], ["Se", 0.357, 0.836, 0.9989], ["Se", 0.3558, 0.8371, 0.1196], ["W", 0.856, 0.5027, 0.059], ["Se", 0.5232, 0.1697, 0.9979], ["Se", 0.5254, 0.1707, 0.1178], ["W", 0.0227, 0.8362, 0.0591], ["Se", 0.6899, 0.5035, 0.9984], ["Se", 0.6895, 0.5026, 0.1194], ["W", 0.0233, 0.3368, 0.0592], ["Se", 0.6882, 0.001, 0.9988], ["Se", 0.6895, 0.0039, 0.1195], ["O", 0.7372, 0.7622, 0.3504], ["O", 0.9617, 0.0489, 0.7135], ["O", 0.607, 0.4438, 0.731], ["O", 0.7532, 0.5926, 0.4356], ["O", 0.3513, 0.8083, 0.3958], ["O", 0.4359, 0.7063, 0.3235], ["O", 0.4102, 0.2607, 0.5693], ["O", 0.8762, 0.6438, 0.5307], ["O", 0.4488, 0.546, 0.3913], ["O", 0.2804, 0.209, 0.7144], ["O", 0.1357, 0.6167, 0.6926], ["O", 0.9133, 0.8635, 0.5855], ["Ta", 0.8422, 0.9408, 0.3194], ["O", 0.0144, 0.3507, 0.5383], ["O", 0.1835, 0.8015, 0.9069], ["O", 0.0693, 0.2162, 0.4581], ["Ta", 0.2291, 0.5478, 0.7323], ["O", 0.161, 0.5316, 0.3456], ["O", 0.7916, 0.1664, 0.4605], ["O", 0.4267, 0.1206, 0.2133], ["O", 0.5778, 0.5874, 0.8016], ["Ta", 0.6711, 0.3567, 0.3421], ["Ta", 0.498, 0.8815, 0.3435], ["Ta", 0.1052, 0.9787, 0.5804], ["O", 0.0702, 0.6612, 0.4049], ["O", 0.7373, 0.2297, 0.5949], ["O", 0.8661, 0.8644, 0.2639], ["Ta", 0.9336, 0.6589, 0.4684], ["O", 0.3452, 0.4672, 0.2791], ["O", 0.8093, 0.5887, 0.8242], ["Ta", 0.519, 0.7051, 0.8205], ["O", 0.8614, 0.0885, 0.9014], ["O", 0.6321, 0.278, 0.5112], ["O", 0.3521, 0.6262, 0.7856], ["Ta", 0.0072, 0.8021, 0.2808], ["O", 0.6408, 0.7749, 0.4362], ["O", 0.4427, 0.5803, 0.5913], ["Ta", 0.3604, 0.3926, 0.5931], ["Ta", 0.141, 0.3721, 0.4924], ["O", 0.2957, 0.0329, 0.8368], ["Ta", 0.1082, 0.1976, 0.6823], ["O", 0.0793, 0.5073, 0.7771], ["O", 0.8931, 0.4638, 0.4616], ["O", 0.6975, 0.7207, 0.5442], ["O", 0.1158, 0.7042, 0.2895], ["Ta", 0.1433, 0.1438, 0.3409], ["O", 0.5376, 0.1891, 0.7442], ["O", 0.877, 0.0008, 0.4002], ["Ta", 0.3651, 0.0738, 0.2722], ["O", 0.2839, 0.3826, 0.5251], ["O", 0.9827, 0.1295, 0.3128], ["O", 0.6781, 0.9485, 0.3128], ["O", 0.6177, 0.8623, 0.7855], ["O", 0.756, 0.1056, 0.7426], ["O", 0.6905, 0.7946, 0.8693], ["Ta", 0.7413, 0.2951, 0.4605], ["O", 0.4256, 0.9577, 0.3029], ["Ta", 0.7215, 0.2467, 0.7442], ["O", 0.1964, 0.3283, 0.623], ["Ta", 0.7807, 0.9135, 0.5533], ["Ta", 0.7747, 0.9412, 0.7378], ["O", 0.6426, 0.937, 0.5102], ["O", 0.2865, 0.1764, 0.3011], ["Ta", 0.52, 0.724, 0.6412], ["O", 0.1828, 0.939, 0.2583], ["O", 0.0285, 0.9406, 0.3325], ["O", 0.903, 0.6515, 0.638], ["O", 0.0017, 0.9079, 0.8796], ["O", 0.1709, 0.0941, 0.4045], ["Ta", 0.0387, 0.0223, 0.4543], ["O", 0.1217, 0.7361, 0.4893], ["O", 0.6337, 0.8898, 0.5952], ["Ta", 0.0245, 0.5895, 0.3406], ["O", 0.6698, 0.4487, 0.5884], ["O", 0.3727, 0.7937, 0.5], ["O", 0.5147, 0.208, 0.6487], ["Ta", 0.7352, 0.6008, 0.7655], ["Ta", 0.6433, 0.636, 0.3968], ["O", 0.9625, 0.2294, 0.66], ["Ta", 0.4632, 0.2853, 0.6998], ["O", 0.1867, 0.8871, 0.5882], ["O", 0.8042, 0.3503, 0.7991], ["Ta", 0.4823, 0.89, 0.5545], ["O", 0.9941, 0.5226, 0.8748], ["O", 0.6518, 0.8644, 0.6874], ["O", 0.9259, 0.6989, 0.2232], ["O", 0.4859, 0.0506, 0.5628], ["O", 0.8572, 0.4157, 0.3311], ["Ta", 0.2413, 0.7129, 0.4488], ["O", 0.2044, 0.5318, 0.4532], ["O", 0.1316, 0.0466, 0.5139], ["Ta", 0.7265, 0.9671, 0.4418], ["Ta", 0.9546, 0.5419, 0.8096], ["O", 0.136, 0.0862, 0.636], ["O", 0.9118, 0.6707, 0.3313], ["O", 0.8088, 0.3613, 0.6925], ["Ta", 0.3141, 0.5108, 0.3424], ["O", 0.1765, 0.3697, 0.7211], ["O", 0.639, 0.2719, 0.4033], ["O", 0.2122, 0.3266, 0.3609], ["O", 0.9797, 0.8376, 0.4465], ["O", 0.7905, 0.777, 0.7461], ["O", 0.4506, 0.3994, 0.6529], ["O", 0.3979, 0.7813, 0.6085], ["O", 0.8672, 0.97, 0.4905], ["O", 0.623, 0.4846, 0.3494], ["O", 0.0816, 0.7404, 0.8112], ["O", 0.9772, 0.4548, 0.6195], ["O", 0.8819, 0.0, 0.8051], ["Ta", 0.5684, 0.2473, 0.5817], ["O", 0.4276, 0.6921, 0.8806], ["Ta", 0.9539, 0.5439, 0.6724], ["O", 0.3899, 0.6329, 0.6895], ["Ta", 0.7662, 0.6399, 0.5906], ["O", 0.8929, 0.585, 0.7391], ["Ta", 0.1423, 0.8732, 0.8584], ["Ta", 0.9135, 0.2671, 0.5994], ["O", 0.5488, 0.2276, 0.3023], ["O", 0.6639, 0.6737, 0.6379], ["O", 0.709, 0.1618, 0.2222], ["O", 0.8936, 0.0951, 0.576], ["Ta", 0.8578, 0.9433, 0.8665], ["O", 0.6078, 0.9847, 0.3991], ["H", 0.7047, 0.1104, 0.2506], ["H", 0.6205, 0.1528, 0.2196], ["H", 0.4017, 0.5394, 0.2573], ["H", 0.8583, 0.7125, 0.2075], ["H", 0.4742, 0.7173, 0.9114], ["H", 0.3897, 0.0679, 0.8301], ["H", 0.0624, 0.5952, 0.8945], ["H", 0.8838, 0.1768, 0.89]]}, "structure_after_r2scan": {"lattice_angstrom": [[11.424, 0.0, 0.0], [-5.712, 9.894, 0.0], [0.0, 0.0, 27.491]], "sites_fractional": [["W", 0.2116, 0.6608, 0.0626], ["Se", 0.8798, 0.328, 0.0014], ["Se", 0.878, 0.3268, 0.1233], ["W", 0.3788, 0.9942, 0.0625], ["Se", 0.0439, 0.6592, 0.0021], ["Se", 0.0449, 0.6607, 0.1233], ["W", 0.2122, 0.1606, 0.0631], ["Se", 0.8778, 0.8278, 0.0014], ["Se", 0.8786, 0.828, 0.1227], ["W", 0.3778, 0.4934, 0.0628], ["Se", 0.0461, 0.1612, 0.0024], ["Se", 0.0448, 0.1606, 0.1235], ["W", 0.5442, 0.8274, 0.063], ["Se", 0.2117, 0.4943, 0.0018], ["Se", 0.2117, 0.4944, 0.1235], ["W", 0.5454, 0.3279, 0.0623], ["Se", 0.212, 0.9948, 0.0019], ["Se", 0.2113, 0.9927, 0.1233], ["W", 0.7117, 0.6607, 0.0623], ["Se", 0.3779, 0.3272, 0.0019], ["Se", 0.3791, 0.3272, 0.1237], ["W", 0.8778, 0.9942, 0.0625], ["Se", 0.5441, 0.6607, 0.0021], ["Se", 0.5451, 0.6605, 0.1234], ["W", 0.7133, 0.1608, 0.0618], ["Se", 0.3781, 0.8272, 0.0018], ["Se", 0.3777, 0.828, 0.1237], ["W", 0.8781, 0.4935, 0.0626], ["Se", 0.5456, 0.161, 0.0014], ["Se", 0.5486, 0.1616, 0.1219], ["W", 0.0448, 0.8271, 0.0622], ["Se", 0.7121, 0.4943, 0.0016], ["Se", 0.7116, 0.4939, 0.1233], ["W", 0.0454, 0.3278, 0.0627], ["Se", 0.7099, 0.9918, 0.0019], ["Se", 0.7117, 0.9949, 0.1234], ["O", 0.729, 0.7638, 0.3481], ["O", 0.9598, 0.0515, 0.7119], ["O", 0.6031, 0.449, 0.7275], ["O", 0.745, 0.5947, 0.435], ["O", 0.3411, 0.8126, 0.3949], ["O", 0.4249, 0.7063, 0.3237], ["O", 0.4062, 0.2642, 0.567], ["O", 0.8717, 0.6451, 0.5285], ["O", 0.4428, 0.5422, 0.3891], ["O", 0.2762, 0.2098, 0.7124], ["O", 0.1363, 0.6237, 0.6912], ["O", 0.9102, 0.8662, 0.5839], ["Ta", 0.8304, 0.9401, 0.3155], ["O", 0.0083, 0.3522, 0.5364], ["O", 0.1719, 0.7972, 0.9068], ["O", 0.0625, 0.2161, 0.4557], ["Ta", 0.2252, 0.5493, 0.7317], ["O", 0.156, 0.5345, 0.3456], ["O", 0.7805, 0.1653, 0.4577], ["O", 0.412, 0.1196, 0.2114], ["O", 0.5761, 0.5908, 0.8001], ["Ta", 0.6594, 0.3518, 0.3367], ["Ta", 0.4844, 0.8823, 0.3417], ["Ta", 0.1012, 0.9831, 0.5776], ["O", 0.0622, 0.658, 0.4046], ["O", 0.7345, 0.235, 0.5922], ["O", 0.8537, 0.8639, 0.2606], ["Ta", 0.9275, 0.6586, 0.4658], ["O", 0.3351, 0.4661, 0.2775], ["O", 0.8044, 0.5886, 0.8215], ["Ta", 0.5182, 0.7087, 0.8198], ["O", 0.8718, 0.0912, 0.9031], ["O", 0.6215, 0.2778, 0.508], ["O", 0.3494, 0.6263, 0.7838], ["Ta", 0.9928, 0.7974, 0.2799], ["O", 0.6316, 0.7739, 0.434], ["O", 0.4397, 0.5831, 0.5891], ["Ta", 0.3545, 0.3957, 0.5913], ["Ta", 0.1339, 0.372, 0.4902], ["O", 0.2992, 0.032, 0.8379], ["Ta", 0.1051, 0.2009, 0.6807], ["O", 0.073, 0.5076, 0.7743], ["O", 0.8838, 0.463, 0.4597], ["O", 0.6961, 0.7232, 0.5424], ["O", 0.0974, 0.6931, 0.286], ["Ta", 0.128, 0.1442, 0.338], ["O", 0.5371, 0.1951, 0.7409], ["O", 0.8671, 0.0015, 0.3983], ["Ta", 0.3482, 0.0723, 0.2696], ["O", 0.2753, 0.3824, 0.5239], ["O", 0.9666, 0.1302, 0.3112], ["O", 0.6644, 0.9478, 0.3107], ["O", 0.6116, 0.8625, 0.7824], ["O", 0.7518, 0.1073, 0.739], ["O", 0.6879, 0.8018, 0.8665], ["Ta", 0.7311, 0.2949, 0.4573], ["O", 0.4107, 0.9569, 0.3012], ["Ta", 0.7202, 0.2507, 0.7417], ["O", 0.1919, 0.3364, 0.6222], ["Ta", 0.777, 0.9161, 0.5516], ["Ta", 0.7717, 0.9453, 0.7367], ["O", 0.6365, 0.9372, 0.5087], ["O", 0.2597, 0.1721, 0.2942], ["Ta", 0.5165, 0.7261, 0.6401], ["O", 0.1669, 0.9294, 0.257], ["O", 0.0131, 0.9403, 0.3295], ["O", 0.9027, 0.6553, 0.6358], ["O", 0.9985, 0.9091, 0.8749], ["O", 0.1596, 0.0911, 0.4009], ["Ta", 0.0295, 0.0216, 0.451], ["O", 0.1153, 0.7412, 0.4879], ["O", 0.6292, 0.8901, 0.593], ["Ta", 0.0153, 0.5865, 0.3391], ["O", 0.6675, 0.4507, 0.5863], ["O", 0.3651, 0.7946, 0.4993], ["O", 0.51, 0.2105, 0.6459], ["Ta", 0.7314, 0.6041, 0.763], ["Ta", 0.637, 0.6359, 0.3946], ["O", 0.9558, 0.2282, 0.6582], ["Ta", 0.4593, 0.2865, 0.6979], ["O", 0.181, 0.8907, 0.5867], ["O", 0.8012, 0.3535, 0.7964], ["Ta", 0.4764, 0.8912, 0.5529], ["O", 0.9905, 0.5244, 0.8731], ["O", 0.6495, 0.8656, 0.6852], ["O", 0.8991, 0.6809, 0.2266], ["O", 0.4809, 0.0525, 0.5618], ["O", 0.849, 0.4189, 0.3291], ["Ta", 0.2327, 0.7143, 0.4476], ["O", 0.1989, 0.5341, 0.4524], ["O", 0.1237, 0.0451, 0.5103], ["Ta", 0.7162, 0.9662, 0.4397], ["Ta", 0.9519, 0.5461, 0.8087], ["O", 0.1322, 0.0935, 0.6324], ["O", 0.912, 0.6795, 0.3352], ["O", 0.8086, 0.3666, 0.6904], ["Ta", 0.3067, 0.5104, 0.3406], ["O", 0.1712, 0.3703, 0.7201], ["O", 0.634, 0.2745, 0.399], ["O", 0.2023, 0.3265, 0.3594], ["O", 0.9704, 0.8368, 0.4435], ["O", 0.7892, 0.7813, 0.744], ["O", 0.4446, 0.3993, 0.6504], ["O", 0.3954, 0.7843, 0.608], ["O", 0.8586, 0.9708, 0.4879], ["O", 0.6256, 0.489, 0.3471], ["O", 0.0796, 0.7406, 0.8094], ["O", 0.9775, 0.4579, 0.6187], ["O", 0.8733, 0.0054, 0.8032], ["Ta", 0.5645, 0.2504, 0.5789], ["O", 0.4221, 0.6962, 0.8783], ["Ta", 0.9545, 0.5501, 0.6714], ["O", 0.3855, 0.6318, 0.6874], ["Ta", 0.7647, 0.6421, 0.5889], ["O", 0.8901, 0.5895, 0.7363], ["Ta", 0.1411, 0.8737, 0.8577], ["Ta", 0.9106, 0.2716, 0.598], ["O", 0.5136, 0.2261, 0.3034], ["O", 0.6608, 0.6746, 0.6355], ["O", 0.7249, 0.2412, 0.2643], ["O", 0.8911, 0.0975, 0.5741], ["Ta", 0.8575, 0.9488, 0.8649], ["O", 0.5962, 0.9828, 0.3973], ["H", 0.7072, 0.1516, 0.2732], ["H", 0.6642, 0.2213, 0.2364], ["H", 0.3813, 0.5312, 0.2521], ["H", 0.8287, 0.6898, 0.2106], ["H", 0.463, 0.7244, 0.91], ["H", 0.3922, 0.0793, 0.8477], ["H", 0.0551, 0.5926, 0.8953], ["H", 0.8939, 0.184, 0.9009]]}, "definitions": "The barrier for holes is the channel's valence edge less the insulator's, and that for electrons is the insulator's conduction edge less the channel's. By our own rule, the glass's valence edge passes over one filled level for every 20 anions, which in oxides usually puts it 0.2 to 0.7 eV under the highest, and with nitrogen can put it further. Its conduction edge passes over up to as many empty levels that are spread over fewer than ten atoms.", "run_times": ["r²SCAN and HSE06 on the channel in our DFT code, 2 runs (3 to 12 atoms): 24 to 45 s each on 16 vCPUs (AMD EPYC, Intel Xeon).", "melt, quench and vibrations of the glass with PET-MAD, 6 runs (98 atoms): 900 to 1,981 s each on 4 vCPUs (AMD EPYC, Intel Xeon).", "r²SCAN relaxation of the glass in our DFT code, 6 runs (98 atoms): 135 to 507 s each on 16 vCPUs (AMD EPYC, Intel Xeon).", "levels of the glass in our DFT code, once with HSE06 and twice with dielectric-dependent PBE0, 6 runs (98 atoms): 205 to 414 s each on 16 vCPUs (AMD EPYC).", "melt and quench of the film with PET-MAD, 16 runs (131 atoms): 1,099 to 2,170 s each on 4 vCPUs (AMD EPYC, Intel Xeon).", "relaxation of the sheet on the film with PET-MAD and D3, 16 runs (167 atoms): 365 to 688 s each on 4 vCPUs (AMD EPYC).", "r²SCAN+rVV10 relaxation of the stack in our DFT code, 16 runs (167 atoms): 73 to 326 s each on 16 vCPUs (AMD EPYC, Intel Xeon)."]}